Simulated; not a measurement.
{"formula": "Cs2MnAlTe4", "space_group": "Fddd", "property": "relaxed structure and formation energy", "method": {"name": "r²SCAN+rVV10", "program": "dft"}, "notes": ["A learned potential took the relaxation's first steps, and DFT finished it. No distortion of lower symmetry was looked for, except any that an order of spins or orbitals brings, so the crystal may be unstable against one.", "The values with spin–orbit coupling rest on a further run, with no atom moved and the spins started along c. All the others leave it out.", "The hull is built from a list of measured and predicted phases of these elements, in the same method. Most of those were relaxed by a learned potential and then loosely by DFT, which in a few left the potential's cell as it was.", "In our tests the cohesive energies of 22 transition metals missed by 0.4 eV per atom on average, and a compound carries its elements' errors in proportion.", "Our list of phases has no other structure of this formula, so none was compared.", "Its gap is called direct or indirect in the zone of the magnetic cell, which is twice as large as the crystal's primitive cell and folds its bands.", "r²SCAN+rVV10 can choose the wrong magnetic order, or give one to a crystal that really has none."], "caution": "Some of these results are doubtful; see the notes after them.", "structure": {"origin_choice": 2, "cell": {"a": 6.732, "b": 13.377, "c": 27.324}, "sites": [["Cs", "16g", 0.125, 0.125, 0.443], ["Mn", "8a", 0.125, 0.125, 0.125], ["Al", "8b", 0.125, 0.125, 0.625], ["Te", "32h", 0.1223, 0.2821, 0.9335]], "relaxed_in": "r²SCAN+rVV10", "before_relaxation": {"source": "a calculated one from the Alexandria database", "space_group": "Fddd", "origin_choice": 2, "cell": {"a": 6.691, "b": 14.328, "c": 27.745}, "sites": [["Cs", "16g", 0.125, 0.125, 0.4425], ["Mn", "8a", 0.125, 0.125, 0.125], ["Al", "8b", 0.125, 0.125, 0.625], ["Te", "32h", 0.1239, 0.2833, 0.9318]]}}, "values": {"formation_energy_eV_per_atom": -0.892, "energy_above_hull_meV_per_atom": 64, "cohesive_energy_eV_per_atom": 3.24, "band_gap_eV": 0.2, "gap_is_direct": false, "least_direct_gap_eV": 0.3, "density_g_per_cm3": 4.63, "volume_Å3_per_atom": 38.45, "magnetic_order": "antiferromagnetic", "kind_of_order_is_decided_in_this_method": true, "net_moment_μB_per_formula_unit": 0.0, "formation_energy_with_spin_orbit_eV_per_atom": -0.888, "band_gap_with_spin_orbit_eV": 0.14, "dimensions_of_bonding": 3, "is_polar": false, "nearest_neighbours_Å": {"Al–Te": 2.62, "Mn–Te": 2.65, "Cs–Te": 3.96}, "neighbours": {"Cs": "8 Te (4 at 3.96, 2 at 3.99 and 2 at 4.05 Å) [2 more Te at 4.60 Å]", "Mn": "4 Te at 2.65 Å [MnTe₄ tetrahedron, angles 100 to 124°]", "Al": "4 Te at 2.62 Å [AlTe₄ tetrahedron, angles 101 to 123°]", "Te": "1 Al at 2.62 Å, 1 Mn at 2.65 Å (Al–Te–Mn 79°) and 4 Cs (2 at 3.96, 1 at 3.99 and 1 at 4.05 Å)"}, "shortest_distances_of_other_pairs_Å": {"Mn–Al": 3.37}, "lowest_mixture_of_other_formulas": [{"formula": "CsAlTe2", "space_group": "C2/c", "share_of_atoms": 0.5, "formation_energy_eV_per_atom": -1.0, "structure_is_from": "Alexandria"}, {"formula": "Cs2Mn3Te4", "space_group": "Ibam", "share_of_atoms": 0.375, "formation_energy_eV_per_atom": -0.953, "structure_is_from": "the Materials Project"}, {"formula": "Cs2Te5", "space_group": "Cmcm", "share_of_atoms": 0.073, "formation_energy_eV_per_atom": -0.686, "structure_is_from": "the Materials Project"}, {"formula": "Cs2Te3", "space_group": "Cmc2_1", "share_of_atoms": 0.052, "formation_energy_eV_per_atom": -0.924, "structure_is_from": "the Materials Project"}], "energy_above_that_mixture_meV_per_atom": 64}, "notes_on_the_results": {"notes": ["Through its 4 Te, Mn shares edges with 2 Al. Through its 4 Te, Al shares edges with 2 Mn. That count leaves out Cs.", "The formation energy is relative to bcc Cs, antiferromagnetic δ-Mn (lower in r²SCAN+rVV10 than its usual form), fcc Al and trigonal Te.", "Spin–orbit coupling changes the gap by at most a third, and on average narrows the direct gaps by under a third of the least one, so the bands are taken not to be inverted by it. Its band edges weren't searched for again with spin–orbit coupling, so its gap with that may be too wide.", "Calculated moments can open a gap as narrow as this crystal's in one that is really a metal, as r²SCAN's do in TaSe₂, though a real gap may also be wider."], "on_the_method": {"known_error": "On compounds with a large volume per atom in our tests, it missed measured formation enthalpies by 0.06 eV per atom and volumes by 1.7% on average. Its competing phases and elements may have used any of our builds. Put on one zero, their energies agreed within 0.13 meV per atom in nine of ten, but about one magnetic run in fifty ended in another state."}}, "run_times": {"relaxation_and_ground_state": ["The learned potential PET-OMat, first guess at the structure, which DFT may not use (16 atoms): 8 s on 4 vCPUs (AMD EPYC).", "r²SCAN+rVV10 single point (16 atoms, 20 k-points, spin-polarised): 28 s on 4 vCPUs (Intel Xeon).", "r²SCAN+rVV10 single point, 10 runs (spin-polarised, light settings): from 20 s (16 atoms, 144 k-points) to 1.9 min (64 atoms, 36 k-points) on 16 vCPUs, summing to 6.8 min.", "r²SCAN+rVV10 relaxation, 5 runs (spin-polarised): from 14 s (16 atoms, 81 k-points, 2 steps) to 96 s (32 atoms, 80 k-points, 2 steps) on 16 vCPUs, summing to 5.0 min.", "r²SCAN+rVV10 single point with band energies, 4 runs (32 atoms, spin-polarised): from 52 s (12 k-points, bands at 14 k-points) to 9.3 min (80 k-points, bands at 60 k-points) on 16 vCPUs, summing to 15 min.", "r²SCAN+rVV10+SOC single point with band energies (32 atoms, 12 k-points, bands at 14 k-points): 3.4 min on 16 vCPUs (Intel Xeon).", "Together these used 8.0 vCPU-hours."]}}